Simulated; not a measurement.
{"formula": "C12H8N2O6U", "space_group": "Cc", "property": "surface energy and band edges", "of": {"face": "(0 1 0)", "termination": "half a plane of O, with H (out of C2OH) at 0.32 Å, half a plane of C at 0.80 Å, H at 0.91 Å, C2O (out of C2OH) at 1.21 Å, half a plane of O at 1.48 Å and C at 1.73 Å beneath it as cut"}, "method": {"name": "r²SCAN+rVV10 on a slab, with HSE06 for the band edges that are marked so", "program": "dft", "known_error": "In our tests on ten faces, ionisation energies were on average 0.4 eV off in HSE06 and 0.8 in r²SCAN, and up to 1.1 and 1.7 too low (MgO), and seven faces' affinities 0.3 and 0.4 eV off on average, and up to 0.9 and 1.2; the surface energy is untested."}, "notes": ["The band edges are the crystal's own, and leave out the face's states in the gap.", "Layers, chains or molecules can stay where the learned potential left them, with forces under the limit, so the outer atoms' moves are unsure.", "The cut isn't flat, but goes round some atoms.", "The cut breaks no bond between nearest neighbours.", "The slab is bare and stoichiometric. A learned potential (PET-OMat) chose its cut and starting positions, from which r²SCAN+rVV10 relaxed it, with its middle held. A reconstruction may have been missed.", "The remaining notes are on the crystal's structure and ground state.", "The gap in r²SCAN+rVV10 is typically 20 to 30% too narrow, by our tests.", "With spin–orbit coupling a gap in r²SCAN+rVV10 is usually too narrow, so it needn't be nearer the real one than the gap without."], "values": {"surface_energy_J_per_m2": 0.16, "ionisation_energy_eV": 7.34, "electron_affinity_eV": 4.93, "ionisation_energy_hse06_eV": 8.14, "electron_affinity_hse06_eV": 4.06, "gap_at_face_eV": 2.12, "filled_surface_states_above_valence_top_eV": 0.3, "tensile_surface_stress_averaged_over_directions_N_per_m": 0.1, "outer_atoms_move_out_from_slab_middle_A": {"O": -0.03}}, "structure": {"cell": {"a": 8.397, "b": 12.395, "c": 11.83, "beta": 98.38}, "sites": [["N", "4a", 0, 0.0228, 0], ["N", "4a", 0.0089, 0.3342, 0.0241], ["H", "4a", 0.0792, 0.3942, 0.1865], ["H", "4a", 0.1085, 0.004, 0.8566], ["H", "4a", 0.1032, 0.239, 0.6215], ["H", "4a", 0.1619, 0.1313, 0.2509], ["H", "4a", 0.159, 0.2874, 0.4235], ["H", "4a", 0.3242, 0.1563, 0.7569], ["H", "4a", 0.3753, 0.0732, 0.9477], ["H", "4a", 0.404, 0.1387, 0.1492], ["U", "4a", 0.2375, 0.4144, 0.9261], ["C", "4a", 0.0164, 0.0568, 0.1089], ["C", "4a", 0.1273, 0.0303, 0.9447], ["C", "4a", 0.1583, 0.1007, 0.1649], ["C", "4a", 0.2176, 0.2206, 0.5941], ["C", "4a", 0.2467, 0.2458, 0.4845], ["C", "4a", 0.275, 0.0701, 0.9956], ["C", "4a", 0.291, 0.1061, 0.1077], ["C", "4a", 0.3396, 0.1729, 0.6692], ["C", "4a", 0.3694, 0.4555, 0.6651], ["C", "4a", 0.3947, 0.219, 0.4537], ["C", "4a", 0.4408, 0.2506, 0.3401], ["C", "4a", 0.483, 0.1454, 0.6311], ["O", "4a", 0.0745, 0.2933, 0.8202], ["O", "4a", 0.1053, 0.4792, 0.3716], ["O", "4a", 0.2478, 0.5034, 0.1063], ["O", "4a", 0.3651, 0.307, 0.9816], ["O", "4a", 0.3759, 0.4223, 0.7663], ["O", "4a", 0.3588, 0.3128, 0.2758]], "relaxed_in": "r²SCAN+rVV10", "starting_structure": "a measured one from the Crystallography Open Database", "slab": {"atoms": 174, "thickness_A": 18.6, "surface_cell": {"a": 8.4, "b": 11.83, "gamma": 98.4}}}, "ground_state": {"method": "r²SCAN+rVV10", "program": "dft", "energy_above_hull_meV_per_atom": 213, "magnetic_order": "none"}, "notes_on_the_results": {"notes": ["The band edges in HSE06 rest on its gap for the crystal, of 4.08 eV. Spin–orbit coupling, which is left out, may narrow this gap, as it does those of UO₃'s forms by 0.4 to 1.0 eV (Wei et al., 2025). Without it, HSE06's gaps for four of those are 0.3 to 1.3 eV wider than the measured ones. A uranyl group also absorbs light from about 2.5 eV (Skrodzki et al., 2018, Sci. Rep. 8, 11629), by an excitation within the group, which a band gap leaves out.", "The values leave out spin–orbit coupling, which takes the crystal's gap from 2.41 to 2.18 eV, and can move both band edges.", "The remaining notes are on the crystal's structure and ground state.", "Its volume ends 6% smaller than in the measured structure from which it began. The calculation leaves out thermal and zero-point expansion."]}, "run_times": {"this_property": ["The learned potential PET-OMat, first guess at the structure, which DFT may not use (58 atoms): 31 s on 4 vCPUs (AMD EPYC).", "The learned potential PET-OMat, screening and relaxations of candidate slabs, 4 runs: from 6.4 min (at most 128 atoms, 1 face) to 12 min (at most 128 atoms, 6 faces) on 16 vCPUs (AMD EPYC), summing to 36 min.", "r²SCAN+rVV10 relaxation in a fixed cell, 2 runs (4 k-points, cell with vacuum): 86 s (116 atoms, 10 steps) and 2.3 min (174 atoms, 11 steps) on 16 vCPUs (AMD EPYC).", "r²SCAN+rVV10 single point, 8 runs: from 21 s (58 atoms, 24 k-points) to 1.9 min (174 atoms, 6 k-points, cell with vacuum) on 16 vCPUs (AMD EPYC), summing to 5.9 min.", "r²SCAN+rVV10 single point with band energies, 2 runs: 8 s (58 atoms, 18 k-points, bands at 1 k-point) and 2.3 min (174 atoms, 6 k-points, bands at 17 k-points, cell with vacuum) on 16 vCPUs (AMD EPYC).", "HSE06 single point with band energies (58 atoms, 18 k-points, bands at 4 k-points): 3.9 min on 32 vCPUs (AMD EPYC).", "HSE06 single point (116 atoms, 4 k-points, cell with vacuum): 37 min on 32 vCPUs (AMD EPYC).", "Together these used 35 vCPU-hours.", "These runs were for 3 cuts of its faces together."]}}